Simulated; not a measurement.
{"material": "A free film of tetragonal (P4₂/nmc) Hf0.5Zr0.5O2 with (110) faces, 6 layers of cations thick, at its crystal's own lattice, with 2 × (O added as a peroxide) on each face of the cell", "series": ["A free film of tetragonal (P4₂/nmc) Hf0.5Zr0.5O2 with (110) faces, 6 layers of cations thick, at its crystal's own lattice, with both faces ended alike. What changes is the ending.", "A free film of a compound in the phase tetragonal (P4₂/nmc) with (110) faces, 6 layers of cations thick, at its crystal's own lattice, with 2 × (O added as a peroxide) on each face of the cell. What changes is the compound.", "A free film of Hf0.5Zr0.5O2 with faces that come from the fluorite cube's {100}, 6 layers of cations thick, at its crystal's own lattice, with 2 × (O added as a peroxide) on each face of the cell. What changes is the phase and its face.", "A free film of tetragonal (P4₂/nmc) Hf0.5Zr0.5O2 with (110) faces, 6 layers of cations thick, at its crystal's own lattice, with n × (O added as a peroxide) on each face of the cell. What changes is the number n."], "method": "Plane-wave PAW DFT in VASP 6.6.1, with static nuclei and a 600 eV cutoff, on a neutral periodic film of Hf6Zr6O28 with 14 Å of vacuum and a dipole correction. It was cut from the crystal's r²SCAN+rVV10 structure (indexed on a cell of 3.580, 3.580 and 5.181 Å at 90.0°, 90.0° and 90.0°), with a face of 5.062 × 5.181 Å at 90.0°. Hf and Zr fill alternate planes, which cross the film. Energies are on a 2×2 k-mesh that is shifted off Γ. Levels are on a 2×2 one with Γ, which can miss a band's edge, and so are HSE06's energies, as differences from r²SCAN+rVV10's. One-shot HSE06 is HSE06's energy and levels on r²SCAN+rVV10's orbitals, without self-consistency. There is no vibrational energy, substrate or electrode. The learned potential PET-MAD, with an electrostatic term of ours, relaxed 399 arrangements of a face on 1 cut of the crystal, with the inside held, and then 45 whole films. It also relaxed 4 starts made from the forms that like films take at another thickness or strain, in a smaller cell or in a like compound, or from its own with Hf and Zr exchanged. This film comes from such a start. With steps from PET-MAD, r²SCAN+rVV10 relaxed 5 structures, and this is the lowest that keeps the phase. The others ended +0.12, -0.38, +0.45 and +0.98 eV from it. No larger cell was searched, and no other phase unless this film or a like one fell into it. Every atom was free, with no symmetry. The other functionals' values are single points on that structure and on its crystal's. By our own marks, a film keeps its phase if at most a twentieth of its middle layers' bonds break, as few are new, and as vectors they lie within 0.3 Å of the crystal's on average, and keep 40% of the differences between their lengths. A bond that moves by over 1.2 Å counts as broken.", "known_errors": ["We have no measured energy for this sort of ending.", "The crystals' ionisation energies in HSE06, one-shot or self-consistent, against 9 from photoemission on oxides and GaN: 7% off on average (our mark is 10%), and 3 are too large in size; the changes between them are 71% off (mark 50%), and 24 of 27 go the right way. This missed our marks.", "A search with twice the effort, from another seed, found a lower form, by over 0.02 J/m², in 3 of 34 films with an ending or moved ions that keep their phase. The largest gain was 0.09 J/m², or 8% of their mean surface energy.", "The records give the forms so found, but a film with no such start may have missed as much.", "In PBEsol, Quantum ESPRESSO's energies for each area differ from VASP's by 1.1% on average, in 82 of our bare films.", "On average over the 306 of our bare Hf0.5Zr0.5O2 films that had both, one-shot HSE06 differs from self-consistent HSE06 by 0.2% in the energy for each area, +0.05 eV (+0.6%) in the ionisation energy and +0.13 eV (+2.4%) in the gap."], "doubts": ["Some of these results are doubtful; see the notes after them."], "thickness_at_the_crystal's_density_nm": 1.52, "r²SCAN+rVV10_phase": "Of the 48 bonds that its middle has as cut, it has broken 0, and it has made 0 new. As vectors they lie 0.01 Å from the crystal's, and have 99% of the differences between their lengths. The coordination there is 6.8. So it keeps its phase. It is only metastable, as another film that was found lies 0.38 eV a cell (32 meV per cation) lower in r²SCAN+rVV10, at the same lattice. Of the 48 bonds that that one's middle has as cut, it has broken 6, and it has made 0 new. As vectors they lie 0.72 Å from the crystal's, and have -37% of the differences between their lengths. The coordination there is 6.6. So it has left its phase, as it was cut. Of the compound's crystals that we calculated, each turned and strained to fit, the nearest to its middle is monoclinic (P2₁/c), with the atoms a root-mean-square 0.20 Å off, and the next is non-polar orthorhombic (Pbcn), at 0.32 Å. That is no close fit.", "energies": {"about": "The film's energy over that of its crystal and the gases, for the area of its two faces, so it's their mean. The cell takes up 2 O2, as free molecules at 0 K.", "surface_energy_J_per_m2": {"r²SCAN+rVV10": 1.98, "r²SCAN": 1.886, "PBEsol": 1.666, "LDA": 1.536, "one-shot HSE06": 2.012, "HSE06": 1.998, "spread_as_percent_of_the_main_value": 24}, "the_compound's_usual_phase": "monoclinic (P2₁/c)", "the_film's_energy_over_that_phase's_crystal_and_the_gases_meV_per_cation": {"r²SCAN+rVV10": 635.1, "r²SCAN": 628.7, "PBEsol": 561.3, "LDA": 503.8, "one-shot HSE06": 674.9, "HSE06": 669.9}, "its_own_crystal's_part_of_that_meV_per_cation": {"r²SCAN+rVV10": 94.9, "r²SCAN": 114.1, "PBEsol": 106.6, "LDA": 84.7, "one-shot HSE06": 125.9, "HSE06": 124.8}, "coverage": "7.63 × (O added as a peroxide) per nm²", "energy_of_the_change_from_the_bare_film_eV": {"for": "each (O added as a peroxide)", "r²SCAN+rVV10": -0.174, "r²SCAN": -0.027, "PBEsol": -0.161, "LDA": -0.534, "one-shot HSE06": 0.163, "HSE06": 0.153, "methods_agree_on_the_sign": "no"}}, "r²SCAN+rVV10_stress": {"about": "The film's stress beyond its crystal's, as the mean of its two faces. It's positive where a face would shrink, and x is along the cell's first axis.", "surface_stress_N_per_m": {"xx": 7.8, "yy": 8.38, "xy": 0.01}}, "levels_eV": {"the_top's_vacuum_over_the_bottom's": {"r²SCAN+rVV10": 0.0, "r²SCAN": 0.0, "PBEsol": 0.0, "LDA": 0.0, "HSE06": 0.0}, "about_the_edges": "Against the vacuum beside each face. The film's own edges are its last filled and first empty levels, wherever in the film they lie. The crystal's edges are those of the bulk, placed by the mean potential at the middle layers' cations, so they leave out surface states and confinement.", "the_film's_own_edges": {"r²SCAN+rVV10": {"top": {"ionisation_energy": 7.13, "electron_affinity": 3.83}, "bottom": {"ionisation_energy": 7.12, "electron_affinity": 3.83}, "gap": 3.3}, "one-shot HSE06": {"top": {"ionisation_energy": 8.02, "electron_affinity": 3.22}, "bottom": {"ionisation_energy": 8.02, "electron_affinity": 3.22}, "gap": 4.8}, "HSE06": {"top": {"ionisation_energy": 8.0, "electron_affinity": 3.31}, "bottom": {"ionisation_energy": 8.0, "electron_affinity": 3.31}, "gap": 4.69}}, "the_crystal's_edges": {"r²SCAN+rVV10": {"top": {"ionisation_energy": 8.48, "electron_affinity": 3.67}, "bottom": {"ionisation_energy": 8.48, "electron_affinity": 3.67}, "gap": 4.81}, "one-shot HSE06": {"top": {"ionisation_energy": 9.18, "electron_affinity": 3.15}, "bottom": {"ionisation_energy": 9.18, "electron_affinity": 3.15}, "gap": 6.03}, "HSE06": {"top": {"ionisation_energy": 9.21, "electron_affinity": 3.28}, "bottom": {"ionisation_energy": 9.21, "electron_affinity": 3.28}, "gap": 5.94}}, "change_in_the_crystal's_ionisation_energy_from_the_bare_film_as_the_faces'_mean": {"r²SCAN+rVV10": 0.31, "one-shot HSE06": 0.31, "HSE06": 0.32, "methods_agree_on_the_sign": "yes"}, "a_triplet's_energy_over_this_state_in_r²SCAN+rVV10": "about 3.2. "}, "r²SCAN+rVV10_structure": {"about": "Coordinations are Hoppe's effective ones, with their weighted bond lengths. An anion's charge is Bader's, with its hydrogens'. A face's anions are those down to 1.2 Å under its outer layer of cations.", "space_group_within_0.05_A": "P222_1", "its_cut_leaves_two_like_faces": true, "the_crystal": {"coordination": 6.7, "bond_A": 2.15, "bader_charge_e": 2.68, "anions": ["8 O on 4 cations at 2.22 Å, -1.34 e"]}, "layers_of_cations_from_the_top": {"coordination": [7.5, 6.6, 6.8, 6.8, 6.6, 7.5], "bond_A": [2.234, 2.144, 2.153, 2.152, 2.144, 2.234], "bader_charge_e": [2.66, 2.68, 2.68, 2.68, 2.68, 2.66]}, "spacings_between_them_A": [2.515, 2.532, 2.532, 2.532, 2.515], "their_changes_from_the_crystal's_percent": [-0.6, 0.0, 0.0, 0.0, -0.6], "each_face's_anions_and_any_foreign_ones_inside": {"top": ["4 O of a peroxide on 2 cations at 2.31 Å, -0.69 e"], "bottom": ["4 O of a peroxide on 2 cations at 2.31 Å, -0.69 e"]}, "cell_A": [[5.062, 0.0, 0.0], [0.0, 5.181, 0.0], [0.0, 0.0, 28.5]], "fractional_positions": {"O": "0.8966 0.3982 0.7552; 0.1032 0.6009 0.7552; 0.4003 0.1043 0.7550; 0.5996 0.8949 0.7550; 0.7413 0.2073 0.6781; 0.2586 0.7919 0.6781; 0.7585 0.7039 0.6777; 0.2415 0.2953 0.6777; 0.2485 0.6988 0.5888; 0.7515 0.3007 0.5888; 0.7482 0.7976 0.5887; 0.2519 0.2019 0.5887; 0.7501 0.6986 0.5000; 0.2501 0.3012 0.5000; 0.2501 0.7975 0.5000; 0.7501 0.2023 0.5000; 0.7520 0.7979 0.4113; 0.2483 0.2022 0.4113; 0.2515 0.6990 0.4112; 0.7487 0.3010 0.4112; 0.7418 0.7044 0.3224; 0.2586 0.2959 0.3224; 0.2415 0.7926 0.3219; 0.7588 0.2078 0.3219; 0.9006 0.8955 0.2450; 0.0998 0.1049 0.2450; 0.6035 0.3989 0.2448; 0.3968 0.6015 0.2448", "Zr": "0.9999 0.9996 0.7221; 0.4999 0.9997 0.6334; 0.0000 0.9998 0.5444; 0.5000 0.0000 0.4556; 0.0001 0.0001 0.3666; 0.5001 0.0002 0.2779", "Hf": "0.5000 0.4996 0.7210; 0.0001 0.4997 0.6332; 0.5001 0.4998 0.5445; 0.0002 0.5000 0.4556; 0.5002 0.5001 0.3668; 0.0002 0.5002 0.2790"}}, "notes_on_the_results": {"doubts": ["Any faces with which it leaves its phase are passed over, so its faces needn't be those that it has at other thicknesses.", "The bare film that its change counts from is only metastable, 0.64 J/m² over one that has left the phase, in r²SCAN+rVV10.", "No barrier towards the lower film was calculated, so this one may only rest on a shoulder on the way there."]}, "run_times": ["a crystal's r²SCAN+rVV10 relaxation in VASP, with steps from PET-MAD, 5 runs (12 to 24 atoms): 246 to 776 s each on 16 vCPUs (AMD EPYC, Intel Xeon).", "a search of the faces with the learned potential PET-MAD, 5 runs (36 to 40 atoms): 129 to 513 s each on 16 vCPUs (AMD EPYC, Intel Xeon).", "a film's r²SCAN+rVV10 relaxation in VASP, with steps from PET-MAD, 8 runs (36 to 40 atoms): 490 to 1,205 s each on 16 vCPUs (AMD EPYC, Intel Xeon).", "relaxations with the learned potential PET-MAD, 7 runs (36 to 40 atoms): 33 to 80 s each on 8 vCPUs (AMD EPYC, Intel Xeon).", "a film's single points in VASP, in r²SCAN+rVV10, r²SCAN, PBEsol and the LDA, with Bader's charges by critic2, 2 runs (36 to 40 atoms): 537 to 572 s each on 16 vCPUs (AMD EPYC).", "a film's r²SCAN+rVV10 single point in VASP, as a triplet (40 atoms): 1,287 s on 16 vCPUs (Intel Xeon).", "a film's one-shot HSE06 single point in VASP, after one in r²SCAN+rVV10, 2 runs (36 to 40 atoms): 319 to 431 s each on 16 vCPUs (AMD EPYC, Intel Xeon).", "a film's HSE06 single point in VASP, after one in r²SCAN+rVV10, 2 runs (36 to 40 atoms): 2,683 to 3,234 s each on 32 vCPUs (AMD EPYC, Intel Xeon).", "a crystal's single points in VASP, in r²SCAN+rVV10, r²SCAN, PBEsol and the LDA, with Bader's charges by critic2 (12 atoms): 136 s on 8 vCPUs (Intel Xeon).", "a crystal's one-shot HSE06 single point in VASP, after one in r²SCAN+rVV10, 3 runs (12 atoms): 97 to 210 s each on 8 vCPUs (AMD EPYC).", "a crystal's HSE06 single point in VASP, after one in r²SCAN+rVV10 (12 atoms): 750 s on 16 vCPUs (AMD EPYC).", "a crystal's single points in VASP, in r²SCAN+rVV10, r²SCAN, PBEsol and the LDA, with Bader's charges by critic2, 2 runs (12 atoms): 192 to 322 s each on 16 vCPUs (AMD EPYC).", "a crystal's HSE06 single point in VASP, after one in r²SCAN+rVV10, 2 runs (12 atoms): 929 to 1,123 s each on 32 vCPUs (AMD EPYC).", "a molecule's r²SCAN+rVV10 relaxation in VASP, with steps from PET-MAD, and its single points in the other functionals (2 atoms): 832 s on 16 vCPUs (AMD EPYC)."]}